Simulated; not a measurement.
{"series": "on hydroxylated β-Ga₂O₃(010), with 5.8 terminal OH and 5.8 bridging OH per nm²: first SnL₄ binds at O–H and loses L as HL; and in this step H₂O replaces the grafted group's L with OH, releasing HL", "what_changes": "the ligand L", "about": "These values are gathered from the members' own records, and the series may have further members that aren't given here. A pair of members is compared in the methods that have both. The methods disagree on it if two put it in opposite orders, each by more than any stated margin, and it's otherwise too close to tell if one is within that margin. Signs are counted likewise. A percentage is null where the mean size is within the margin. Agreement between methods doesn't show that they're right.", "quantities": [{"quantity": "the barrier from the lowest earlier minimum on the surface to the saddle, in eV", "methods_and_checks": ["Plane-wave PAW DFT on slabs in the DFT code, with no zero-point terms. A learned potential proposed the structures, r²SCAN+rVV10 converged them, and any other method is a single point on those. This sort of step missed our check against measurements. Against 4 measured apparent activation energies, of silanes with silica's OH and of water with Al–CH₃, with zero-point terms added, r²SCAN+rVV10 was off by 0.27 eV on average (31% of their mean size), and too low in 2. On the same structures the error was 0.26 eV (30%) in HSE06-D3(BJ), 0.28 eV (33%) in rev-vdW-DF2, 0.48 eV (56%) in RPBE. Of 5 differences over 0.3 eV between those cases, r²SCAN+rVV10 had the right sign in 3, and was off by 0.45 eV (55%) on average. One reference was measured in supercritical CO₂, and one is our slope through two measured rates. No barrier of a metal precursor, or on a nitride, was checked. As a rough test of energies, one molecule's ligand exchanges in r²SCAN+rVV10 released this share of a whole cycle's measured heat, which includes the film's condensation: 72% for Al₂O₃. RPBE has no dispersion term, so can put a state that dispersion binds, as it does a large adsorbed molecule, far too high. The methods' agreement is therefore also counted without it."], "members": [{"member": "Br", "note": "Only a part of the step has a saddle."}, {"member": "Cl", "note": "Only a part of the step has a saddle."}, {"member": "I", "note": "Only a part of the step has a saddle."}, {"member": "Me", "r²SCAN+rVV10": 1.37, "HSE06-D3(BJ)": 1.48, "rev-vdW-DF2": 1.36, "RPBE": 1.34, "ωB97M-V": 1.53}, {"member": "NMe₂", "note": "Its own record lists a doubt.", "r²SCAN+rVV10": 0.36, "HSE06-D3(BJ)": 0.49, "rev-vdW-DF2": 0.36, "RPBE": 0.48, "ωB97M-V": 0.56}, {"member": "OMe", "r²SCAN+rVV10": 1.06, "HSE06-D3(BJ)": 1.2, "rev-vdW-DF2": 0.99, "RPBE": 1.15, "ωB97M-V": 1.26}], "agreement": {"margin": 0.03, "all methods but RPBE": {"on_each_member's_sign": {"agree": 3, "disagree": 0}, "on_each_pair's_order": {"agree": 3, "disagree": 0}}, "all methods": {"on_each_member's_sign": {"agree": 3, "disagree": 0}, "on_each_pair's_order": {"agree": 3, "disagree": 0}}, "HSE06-D3(BJ) against r²SCAN+rVV10": {"on_each_member's_sign": {"agree": 3, "disagree": 0}, "on_each_pair's_order": {"agree": 3, "disagree": 0}, "mean_difference": 0.127, "mean_absolute_difference_as_percent_of_the_mean_size": 13.6, "mean_absolute_difference_in_changes_between_members_as_percent_of_their_mean_size": 3.0}, "rev-vdW-DF2 against r²SCAN+rVV10": {"on_each_member's_sign": {"agree": 3, "disagree": 0}, "on_each_pair's_order": {"agree": 3, "disagree": 0}, "mean_difference": -0.0267, "mean_absolute_difference_as_percent_of_the_mean_size": 2.9, "mean_absolute_difference_in_changes_between_members_as_percent_of_their_mean_size": 6.9}, "ωB97M-V against r²SCAN+rVV10": {"on_each_member's_sign": {"agree": 3, "disagree": 0}, "on_each_pair's_order": {"agree": 3, "disagree": 0}, "mean_difference": 0.187, "mean_absolute_difference_as_percent_of_the_mean_size": 20.1, "mean_absolute_difference_in_changes_between_members_as_percent_of_their_mean_size": 4.0}, "RPBE against r²SCAN+rVV10": {"on_each_member's_sign": {"agree": 3, "disagree": 0}, "on_each_pair's_order": {"agree": 3, "disagree": 0}, "mean_difference": 0.06, "mean_absolute_difference_as_percent_of_the_mean_size": 8.6, "mean_absolute_difference_in_changes_between_members_as_percent_of_their_mean_size": 14.9}}}, {"quantity": "the largest rise on the whole way from the reactants to the products, any desorption included, in eV", "methods_and_checks": ["Plane-wave PAW DFT on slabs in the DFT code, with no zero-point terms. A learned potential proposed the structures, r²SCAN+rVV10 converged them, and any other method is a single point on those. This sort of step missed our check against measurements. Against 4 measured apparent activation energies, of silanes with silica's OH and of water with Al–CH₃, with zero-point terms added, r²SCAN+rVV10 was off by 0.27 eV on average (31% of their mean size), and too low in 2. On the same structures the error was 0.26 eV (30%) in HSE06-D3(BJ), 0.28 eV (33%) in rev-vdW-DF2, 0.48 eV (56%) in RPBE. Of 5 differences over 0.3 eV between those cases, r²SCAN+rVV10 had the right sign in 3, and was off by 0.45 eV (55%) on average. One reference was measured in supercritical CO₂, and one is our slope through two measured rates. No barrier of a metal precursor, or on a nitride, was checked. As a rough test of energies, one molecule's ligand exchanges in r²SCAN+rVV10 released this share of a whole cycle's measured heat, which includes the film's condensation: 72% for Al₂O₃. RPBE has no dispersion term, so can put a state that dispersion binds, as it does a large adsorbed molecule, far too high. The methods' agreement is therefore also counted without it."], "members": [{"member": "Br", "note": "Its own record lists a doubt. It counts from the gas bound at another site.", "r²SCAN+rVV10": 1.73, "HSE06-D3(BJ)": 1.68, "rev-vdW-DF2": 1.49, "RPBE": 0.77, "ωB97M-V": 1.72}, {"member": "Cl", "note": "Its own record lists a doubt. It counts from the gas bound at another site.", "r²SCAN+rVV10": 1.59, "HSE06-D3(BJ)": 1.5, "rev-vdW-DF2": 1.35, "RPBE": 0.77, "ωB97M-V": 1.58}, {"member": "I", "note": "Its own record lists a doubt. It counts from the gas bound at another site.", "r²SCAN+rVV10": 1.56, "HSE06-D3(BJ)": 1.71, "rev-vdW-DF2": 1.45, "RPBE": 1.13, "ωB97M-V": 1.56}, {"member": "Me", "r²SCAN+rVV10": 1.37, "HSE06-D3(BJ)": 1.48, "rev-vdW-DF2": 1.36, "RPBE": 1.34, "ωB97M-V": 1.53}, {"member": "NMe₂", "note": "Its own record lists a doubt.", "r²SCAN+rVV10": 0.66, "HSE06-D3(BJ)": 0.49, "rev-vdW-DF2": 0.54, "RPBE": 0.48, "ωB97M-V": 0.56}, {"member": "OMe", "r²SCAN+rVV10": 1.06, "HSE06-D3(BJ)": 1.2, "rev-vdW-DF2": 0.99, "RPBE": 1.15, "ωB97M-V": 1.26}], "agreement": {"margin": 0.03, "all methods but RPBE": {"on_each_member's_sign": {"agree": 6, "disagree": 0}, "on_each_pair's_order": {"agree": 11, "disagree": 0, "too_close_to_tell": 4}}, "all methods": {"on_each_member's_sign": {"agree": 6, "disagree": 0}, "on_each_pair's_order": {"agree": 6, "disagree": 6, "too_close_to_tell": 3}}, "HSE06-D3(BJ) against r²SCAN+rVV10": {"on_each_member's_sign": {"agree": 6, "disagree": 0}, "on_each_pair's_order": {"agree": 12, "disagree": 0, "too_close_to_tell": 3}, "mean_difference": 0.015, "mean_absolute_difference_as_percent_of_the_mean_size": 8.9, "mean_absolute_difference_in_changes_between_members_as_percent_of_their_mean_size": 34.4}, "rev-vdW-DF2 against r²SCAN+rVV10": {"on_each_member's_sign": {"agree": 6, "disagree": 0}, "on_each_pair's_order": {"agree": 13, "disagree": 0, "too_close_to_tell": 2}, "mean_difference": -0.132, "mean_absolute_difference_as_percent_of_the_mean_size": 9.9, "mean_absolute_difference_in_changes_between_members_as_percent_of_their_mean_size": 23.4}, "ωB97M-V against r²SCAN+rVV10": {"on_each_member's_sign": {"agree": 6, "disagree": 0}, "on_each_pair's_order": {"agree": 13, "disagree": 0, "too_close_to_tell": 2}, "mean_difference": 0.04, "mean_absolute_difference_as_percent_of_the_mean_size": 6.0, "mean_absolute_difference_in_changes_between_members_as_percent_of_their_mean_size": 28.3}, "RPBE against r²SCAN+rVV10": {"on_each_member's_sign": {"agree": 6, "disagree": 0}, "on_each_pair's_order": {"agree": 6, "disagree": 6, "too_close_to_tell": 3}, "mean_difference": -0.388, "mean_absolute_difference_as_percent_of_the_mean_size": 31.5, "mean_absolute_difference_in_changes_between_members_as_percent_of_their_mean_size": 110.4}}}, {"quantity": "the saddle's energy from the gas, in eV", "methods_and_checks": ["Plane-wave PAW DFT on slabs in the DFT code, with no zero-point terms. A learned potential proposed the structures, r²SCAN+rVV10 converged them, and any other method is a single point on those. This sort of step missed our check against measurements. Against 4 measured apparent activation energies, of silanes with silica's OH and of water with Al–CH₃, with zero-point terms added, r²SCAN+rVV10 was off by 0.27 eV on average (31% of their mean size), and too low in 2. On the same structures the error was 0.26 eV (30%) in HSE06-D3(BJ), 0.28 eV (33%) in rev-vdW-DF2, 0.48 eV (56%) in RPBE. Of 5 differences over 0.3 eV between those cases, r²SCAN+rVV10 had the right sign in 3, and was off by 0.45 eV (55%) on average. One reference was measured in supercritical CO₂, and one is our slope through two measured rates. No barrier of a metal precursor, or on a nitride, was checked. As a rough test of energies, one molecule's ligand exchanges in r²SCAN+rVV10 released this share of a whole cycle's measured heat, which includes the film's condensation: 72% for Al₂O₃. RPBE has no dispersion term, so can put a state that dispersion binds, as it does a large adsorbed molecule, far too high. The methods' agreement is therefore also counted without it."], "members": [{"member": "Br", "note": "Only a part of the step has a saddle."}, {"member": "Cl", "note": "Only a part of the step has a saddle."}, {"member": "I", "note": "Only a part of the step has a saddle."}, {"member": "Me", "r²SCAN+rVV10": 0.35, "HSE06-D3(BJ)": 0.63, "rev-vdW-DF2": 0.53, "RPBE": 1.19, "ωB97M-V": 0.62}, {"member": "NMe₂", "note": "Its own record lists a doubt.", "r²SCAN+rVV10": -0.49, "HSE06-D3(BJ)": -0.29, "rev-vdW-DF2": -0.39, "RPBE": 0.21, "ωB97M-V": -0.25}, {"member": "OMe", "r²SCAN+rVV10": 0.34, "HSE06-D3(BJ)": 0.53, "rev-vdW-DF2": 0.35, "RPBE": 0.89, "ωB97M-V": 0.6}], "agreement": {"margin": 0.03, "all methods but RPBE": {"on_each_member's_sign": {"agree": 3, "disagree": 0}, "on_each_pair's_order": {"agree": 2, "disagree": 0, "too_close_to_tell": 1}}, "all methods": {"on_each_member's_sign": {"agree": 2, "disagree": 1}, "on_each_pair's_order": {"agree": 2, "disagree": 0, "too_close_to_tell": 1}}, "HSE06-D3(BJ) against r²SCAN+rVV10": {"on_each_member's_sign": {"agree": 3, "disagree": 0}, "on_each_pair's_order": {"agree": 2, "disagree": 0, "too_close_to_tell": 1}, "mean_difference": 0.223, "mean_absolute_difference_as_percent_of_the_mean_size": 56.8, "mean_absolute_difference_in_changes_between_members_as_percent_of_their_mean_size": 10.7}, "rev-vdW-DF2 against r²SCAN+rVV10": {"on_each_member's_sign": {"agree": 3, "disagree": 0}, "on_each_pair's_order": {"agree": 2, "disagree": 0, "too_close_to_tell": 1}, "mean_difference": 0.0967, "mean_absolute_difference_as_percent_of_the_mean_size": 24.6, "mean_absolute_difference_in_changes_between_members_as_percent_of_their_mean_size": 20.2}, "ωB97M-V against r²SCAN+rVV10": {"on_each_member's_sign": {"agree": 3, "disagree": 0}, "on_each_pair's_order": {"agree": 2, "disagree": 0, "too_close_to_tell": 1}, "mean_difference": 0.257, "mean_absolute_difference_as_percent_of_the_mean_size": 65.3, "mean_absolute_difference_in_changes_between_members_as_percent_of_their_mean_size": 3.6}, "RPBE against r²SCAN+rVV10": {"on_each_member's_sign": {"agree": 2, "disagree": 1}, "on_each_pair's_order": {"agree": 2, "disagree": 0, "too_close_to_tell": 1}, "mean_difference": 0.697, "mean_absolute_difference_as_percent_of_the_mean_size": 177.1, "mean_absolute_difference_in_changes_between_members_as_percent_of_their_mean_size": 34.5}}}, {"quantity": "the adsorption energy, in eV", "methods_and_checks": ["Plane-wave PAW DFT on slabs in the DFT code, with no zero-point terms. A learned potential proposed the structures, r²SCAN+rVV10 converged them, and any other method is a single point on those. This sort of step missed our check against measurements. Against 4 measured apparent activation energies, of silanes with silica's OH and of water with Al–CH₃, with zero-point terms added, r²SCAN+rVV10 was off by 0.27 eV on average (31% of their mean size), and too low in 2. On the same structures the error was 0.26 eV (30%) in HSE06-D3(BJ), 0.28 eV (33%) in rev-vdW-DF2, 0.48 eV (56%) in RPBE. Of 5 differences over 0.3 eV between those cases, r²SCAN+rVV10 had the right sign in 3, and was off by 0.45 eV (55%) on average. One reference was measured in supercritical CO₂, and one is our slope through two measured rates. No barrier of a metal precursor, or on a nitride, was checked. As a rough test of energies, one molecule's ligand exchanges in r²SCAN+rVV10 released this share of a whole cycle's measured heat, which includes the film's condensation: 72% for Al₂O₃. RPBE has no dispersion term, so can put a state that dispersion binds, as it does a large adsorbed molecule, far too high. The methods' agreement is therefore also counted without it."], "members": [{"member": "Br", "note": "Its own record lists a doubt.", "r²SCAN+rVV10": -1.01, "HSE06-D3(BJ)": -0.84, "rev-vdW-DF2": -0.8, "RPBE": -0.15, "ωB97M-V": -0.93}, {"member": "Cl", "note": "Its own record lists a doubt.", "r²SCAN+rVV10": -1.03, "HSE06-D3(BJ)": -0.86, "rev-vdW-DF2": -0.82, "RPBE": -0.17, "ωB97M-V": -0.94}, {"member": "I", "note": "Its own record lists a doubt.", "r²SCAN+rVV10": -0.98, "HSE06-D3(BJ)": -0.83, "rev-vdW-DF2": -0.81, "RPBE": -0.25, "ωB97M-V": -0.88}, {"member": "Me", "r²SCAN+rVV10": -1.02, "HSE06-D3(BJ)": -0.85, "rev-vdW-DF2": -0.83, "RPBE": -0.16, "ωB97M-V": -0.92}, {"member": "NMe₂", "note": "Its own record lists a doubt.", "r²SCAN+rVV10": -0.85, "HSE06-D3(BJ)": -0.77, "rev-vdW-DF2": -0.75, "RPBE": -0.28, "ωB97M-V": -0.82}, {"member": "OMe", "r²SCAN+rVV10": -0.72, "HSE06-D3(BJ)": -0.67, "rev-vdW-DF2": -0.64, "RPBE": -0.25, "ωB97M-V": -0.66}], "agreement": {"margin": 0.03, "all methods but RPBE": {"on_each_member's_sign": {"agree": 6, "disagree": 0}, "on_each_pair's_order": {"agree": 9, "disagree": 0, "too_close_to_tell": 6}}, "all methods": {"on_each_member's_sign": {"agree": 6, "disagree": 0}, "on_each_pair's_order": {"agree": 0, "disagree": 9, "too_close_to_tell": 6}}, "HSE06-D3(BJ) against r²SCAN+rVV10": {"on_each_member's_sign": {"agree": 6, "disagree": 0}, "on_each_pair's_order": {"agree": 9, "disagree": 0, "too_close_to_tell": 6}, "mean_difference": 0.132, "mean_absolute_difference_as_percent_of_the_mean_size": 14.1, "mean_absolute_difference_in_changes_between_members_as_percent_of_their_mean_size": 42.6}, "rev-vdW-DF2 against r²SCAN+rVV10": {"on_each_member's_sign": {"agree": 6, "disagree": 0}, "on_each_pair's_order": {"agree": 9, "disagree": 0, "too_close_to_tell": 6}, "mean_difference": 0.16, "mean_absolute_difference_as_percent_of_the_mean_size": 17.1, "mean_absolute_difference_in_changes_between_members_as_percent_of_their_mean_size": 47.8}, "ωB97M-V against r²SCAN+rVV10": {"on_each_member's_sign": {"agree": 6, "disagree": 0}, "on_each_pair's_order": {"agree": 11, "disagree": 0, "too_close_to_tell": 4}, "mean_difference": 0.0767, "mean_absolute_difference_as_percent_of_the_mean_size": 8.2, "mean_absolute_difference_in_changes_between_members_as_percent_of_their_mean_size": 23.0}, "RPBE against r²SCAN+rVV10": {"on_each_member's_sign": {"agree": 6, "disagree": 0}, "on_each_pair's_order": {"agree": 0, "disagree": 8, "too_close_to_tell": 7}, "mean_difference": 0.725, "mean_absolute_difference_as_percent_of_the_mean_size": 77.5, "mean_absolute_difference_in_changes_between_members_as_percent_of_their_mean_size": 141.1}}}, {"quantity": "the reaction energy, in eV", "methods_and_checks": ["Plane-wave PAW DFT on slabs in the DFT code, with no zero-point terms. A learned potential proposed the structures, r²SCAN+rVV10 converged them, and any other method is a single point on those. This sort of step missed our check against measurements. Against 4 measured apparent activation energies, of silanes with silica's OH and of water with Al–CH₃, with zero-point terms added, r²SCAN+rVV10 was off by 0.27 eV on average (31% of their mean size), and too low in 2. On the same structures the error was 0.26 eV (30%) in HSE06-D3(BJ), 0.28 eV (33%) in rev-vdW-DF2, 0.48 eV (56%) in RPBE. Of 5 differences over 0.3 eV between those cases, r²SCAN+rVV10 had the right sign in 3, and was off by 0.45 eV (55%) on average. One reference was measured in supercritical CO₂, and one is our slope through two measured rates. No barrier of a metal precursor, or on a nitride, was checked. As a rough test of energies, one molecule's ligand exchanges in r²SCAN+rVV10 released this share of a whole cycle's measured heat, which includes the film's condensation: 72% for Al₂O₃. RPBE has no dispersion term, so can put a state that dispersion binds, as it does a large adsorbed molecule, far too high. The methods' agreement is therefore also counted without it."], "members": [{"member": "Br", "note": "Its own record lists a doubt.", "r²SCAN+rVV10": 0.43, "HSE06-D3(BJ)": 0.62, "rev-vdW-DF2": 0.46, "RPBE": 0.37, "ωB97M-V": 0.44}, {"member": "Cl", "note": "Its own record lists a doubt.", "r²SCAN+rVV10": 0.3, "HSE06-D3(BJ)": 0.42, "rev-vdW-DF2": 0.3, "RPBE": 0.2, "ωB97M-V": 0.36}, {"member": "I", "note": "Its own record lists a doubt.", "r²SCAN+rVV10": 0.41, "HSE06-D3(BJ)": 0.71, "rev-vdW-DF2": 0.45, "RPBE": 0.33, "ωB97M-V": 0.43}, {"member": "Me", "note": "In RPBE another of its products lies lower.", "r²SCAN+rVV10": -1.15, "HSE06-D3(BJ)": -0.92, "rev-vdW-DF2": -0.96, "RPBE": -0.55, "ωB97M-V": -0.99}, {"member": "NMe₂", "note": "Its own record lists a doubt.", "r²SCAN+rVV10": -0.52, "HSE06-D3(BJ)": -0.53, "rev-vdW-DF2": -0.52, "RPBE": -1.38, "ωB97M-V": -0.43}, {"member": "OMe", "r²SCAN+rVV10": -0.03, "HSE06-D3(BJ)": -0.05, "rev-vdW-DF2": -0.04, "RPBE": -0.23, "ωB97M-V": -0.03}], "agreement": {"margin": 0.03, "all methods but RPBE": {"on_each_member's_sign": {"agree": 5, "disagree": 0, "too_close_to_tell": 1}, "on_each_pair's_order": {"agree": 14, "disagree": 0, "too_close_to_tell": 1}}, "all methods": {"on_each_member's_sign": {"agree": 5, "disagree": 0, "too_close_to_tell": 1}, "on_each_pair's_order": {"agree": 13, "disagree": 2}}, "HSE06-D3(BJ) against r²SCAN+rVV10": {"on_each_member's_sign": {"agree": 5, "disagree": 0, "too_close_to_tell": 1}, "on_each_pair's_order": {"agree": 14, "disagree": 0, "too_close_to_tell": 1}, "mean_difference": 0.135, "mean_absolute_difference_as_percent_of_the_mean_size": 30.6, "mean_absolute_difference_in_changes_between_members_as_percent_of_their_mean_size": 21.7}, "rev-vdW-DF2 against r²SCAN+rVV10": {"on_each_member's_sign": {"agree": 5, "disagree": 0, "too_close_to_tell": 1}, "on_each_pair's_order": {"agree": 14, "disagree": 0, "too_close_to_tell": 1}, "mean_difference": 0.0417, "mean_absolute_difference_as_percent_of_the_mean_size": 9.5, "mean_absolute_difference_in_changes_between_members_as_percent_of_their_mean_size": 10.4}, "ωB97M-V against r²SCAN+rVV10": {"on_each_member's_sign": {"agree": 5, "disagree": 0, "too_close_to_tell": 1}, "on_each_pair's_order": {"agree": 14, "disagree": 0, "too_close_to_tell": 1}, "mean_difference": 0.0567, "mean_absolute_difference_as_percent_of_the_mean_size": 12.0, "mean_absolute_difference_in_changes_between_members_as_percent_of_their_mean_size": 9.8}, "RPBE against r²SCAN+rVV10": {"on_each_member's_sign": {"agree": 5, "disagree": 0, "too_close_to_tell": 1}, "on_each_pair's_order": {"agree": 13, "disagree": 1, "too_close_to_tell": 1}, "mean_difference": -0.117, "mean_absolute_difference_as_percent_of_the_mean_size": 66.9, "mean_absolute_difference_in_changes_between_members_as_percent_of_their_mean_size": 70.2}}}]}